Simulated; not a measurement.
{"formula": "Sc3Hf3FeAs2", "space_group": "P-62m", "property": "magnetocrystalline anisotropy and orbital moments", "method": {"name": "r²SCAN with spin–orbit coupling, in the projected form, by second variation, summed by tetrahedra", "program": "dft", "known_error": "On 20 ferromagnetic metals in our tests, given their measured structures and orders, it had the measured easy direction for 16 and the anisotropy constant within a factor of two for 10, but another order can reverse its sign. r²SCAN has no unique form for spins that can tilt. On 60 random magnets with small cells, in the DFT code but with smearing, older PAW data and coarser k-meshes, the spin–orbit part in its multicollinear form, which we trust less, differed from the projected form's by a median of 21%, and had the other sign for 6. In the projected form, second variation came within 10% of self-consistent runs for 56 of the 58 of those that had both."}, "notes": ["With so heavy an element, second variation can be a third off a self-consistent result.", "The anisotropy is for 0 K, and includes the dipolar energy. We haven't tested the orbital moments against measurements.", "The remaining notes are on the crystal's structure and ground state.", "r²SCAN puts the magnetic metals Cr, Fe and Co too low in energy beside many of their compounds, so one that has been made can seem unstable, most of all where that element is among its competing phases.", "r²SCAN can give a metal moments that are too large, or that the real one lacks, and can choose the wrong order."], "structure": {"cell": {"a": 7.332, "c": 3.805}, "sites": [["Sc", "3f", 0.4078, 0, 0], ["Hf", "3g", 0.7607, 0, 0.5], ["Fe", "1a", 0, 0, 0], ["As", "2d", "1/3", "2/3", 0.5]], "relaxed_in": "r²SCAN", "starting_structure": "a calculated one from the Open Quantum Materials Database"}, "values": {"anisotropy_constant_MJ_per_m3": -0.45, "anisotropy_energy_meV_per_magnetic_atom": -0.5, "easy_plane_at_right_angles_to": "c", "direction_is_clear_of_the_k_point_error": true, "field_that_turns_it_out_of_the_plane_T": 5.4, "spin_magnetisation_T": 0.21, "orbital_moments_μB": {"spins along c": {"Sc": -0.006, "Hf": -0.002, "Fe": -0.001}, "spins along a": {"Sc": -0.006, "Hf": -0.008, "Fe": 0.03}}}, "ground_state": {"method": "r²SCAN", "program": "dft", "energy_above_hull_meV_per_atom": 79, "magnetic_order": "ferromagnetic"}, "notes_on_the_results": {"notes": ["Spin–orbit coupling is added to the collinear state by second variation. In r²SCAN the spin moments within atomic spheres are Sc 0.18, Hf 0.05, Fe 1.96 μB.", "The spins lie in the plane at right angles to c. Along c they cost 0.50 meV per magnetic atom more, so K = −0.45 MJ/m³, to within about 0.11 from the k-points and how they are summed.", "In meV per magnetic atom, the energy along a less that along c is made of −0.49 from spin–orbit coupling in second variation with smearing, −0.02 from removing the smearing and +0.01 from the dipolar fields between the atoms (without a sample's shape). Half the change in each element's spin–orbit energy is Sc +0.03, Hf −0.06, Fe −0.44, As −0.09. That splits what two elements cause together equally between them, and would add up to the first part if second order were exact.", "Orbital moments are means over a site's atoms, projected on orthogonalised (Löwdin) atomic orbitals, in second variation, and positive where parallel to the atom's spin.", "As a magnet it has no easy axis, and so no magnetic hardness.", "The dipolar part is summed over the spin density of the run without spin–orbit coupling. It leaves out each atom's field on itself, taking an atom to be all the points that lie nearest to it.", "In its projected form, r²SCAN sees the spin density only along the direction that is being tested, so a tilt of the spins away from that direction has no exchange field.", "The finest k-mesh has 2,000 points. The directions' energies are summed on it by tetrahedra, which have no smearing but converge more slowly with the k-mesh. The density, the spin and orbital moments and the elements' shares have a Gaussian smearing of 0.1 eV. The PAW data and the cutoff, of 561 eV, are the defaults of the DFT code."]}, "run_times": {"this_property": ["r²SCAN single point (9 atoms, 250 k-points, spin-polarised): 75 s on 4 vCPUs (Intel Xeon).", "NumPy and SciPy, dipolar sum over the spin density: 9 s on 4 vCPUs (Intel Xeon).", "r²SCAN single point with force-theorem magnetic anisotropy, continued from the converged state (9 atoms, 250 k-points, 2,000-point k-mesh for the non-self-consistent bands, spin-polarised): 10 min on 4 vCPUs (Intel Xeon).", "Together these used 47 vCPU-minutes."]}}